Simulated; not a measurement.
{"formula": "UGe2", "space_group": "Cmmm", "property": "magnetic ground state among collinear orders", "method": {"name": "r²SCAN", "program": "dft", "known_error": "On compounds of Ce, Yb and the actinides in our tests, it told rightly whether a magnet has a net moment or is an antiferromagnet in 29 of 41, and gave moments to 30 of 43 that have no magnetic order."}, "notes": ["The moments are spins alone, and a site's is that within a sphere whose radius is about 0.4 of its atom's shortest bond.", "The values with spin–orbit coupling rest on a further run, with no atom moved and the spins started along c. All the others leave it out.", "A partly filled 5f shell has several states in r²SCAN, and a calculation can end in one that is up to 0.1 eV per atom above the lowest, with another gap and another ranking of the magnetic orders. In our tests, r²SCAN's volumes for metals with moments on uranium ran from 4% too small to 7% too large.", "The moments on uranium are the spins alone, without the orbital moment, which opposes the spin and is usually as large or larger. The real moments on uranium, and their order, may be quite different, and in many such metals they vanish.", "The fillings of the 5f orbitals in these states weren't compared, so some of the difference between them may not be a coupling of the spins.", "DFT can miss strong correlation in the 5f bands of uranium, so the real states at the Fermi level may be quite different.", "r²SCAN can give a metal moments that are too large, or that the real one lacks, and can choose the wrong order."], "caution": "Some of these results are doubtful; see the notes after them.", "structure": {"cell": {"a": 4.048, "b": 15.121, "c": 4.162}, "sites": [["U", "4i", 0, 0.3574, 0], ["Ge", "2a", 0, 0, 0], ["Ge", "2c", 0.5, 0, 0.5], ["Ge", "4j", 0, 0.1949, 0.5]], "relaxed_in": "r²SCAN", "starting_structure": "a calculated one from the Materials Project"}, "values": {"magnetic_order": "antiferromagnetic", "kind_of_order_is_decided_in_this_method": true, "net_moment_μB_per_formula_unit": 0.0, "site_moments_μB": {"U": [2.19, -2.19]}, "with_spin_orbit": {"sizes_of_spin_moments_μB": {"U": 2.01}}, "without_it_on_the_same_k_points": {"sizes_of_spin_moments_μB": {"U": 2.2}}, "list_of_orders": [{"order": "the ground state's order (spins opposed in half of the U–U pairs at 3.79 Å, all at 4.18 Å and none at 4.33 Å)", "energy_meV_per_magnetic_atom": -103}, {"order": "spins opposed in none of the U–U pairs at 3.79 Å, all at 4.18 Å and all at 4.33 Å", "energy_meV_per_magnetic_atom": -73}, {"order": "spins opposed in none of the U–U pairs at 3.79 Å, all at 4.18 Å and none at 4.33 Å", "energy_meV_per_magnetic_atom": -73}, {"order": "spins opposed in half of the U–U pairs at 3.79 Å, all at 4.18 Å and all at 4.33 Å", "energy_meV_per_magnetic_atom": -71}, {"order": "spins opposed in all of the U–U pairs at 3.79 Å, none at 4.18 Å and all at 4.33 Å", "energy_meV_per_magnetic_atom": -8.4}, {"order": "parallel spins", "energy_meV_per_magnetic_atom": 0}]}, "measured": ["The measured magnetic order is ferromagnetic, down to 4 K, by neutron depolarisation, on a single crystal (Sakarya et al., arXiv:cond-mat/0504430, 2005).", "The measured net moment is about 1.4 μB per formula unit, by magnetisation measurements (quoted by Yaouanc et al., arXiv:cond-mat/0209054, 2002). In U the orbital moment opposes the spin and is often the larger, so the measured moment can't be compared with a calculated spin, and any nearness of the two is chance.", "The measured ordered moment of its U atoms is 1.42 μB (quoted by Tereshina-Chitrova et al., arXiv:2601.13091, 2026). In U the orbital moment opposes the spin and is often the larger, so the measured moment can't be compared with a calculated spin, and any nearness of the two is chance.", "A real order can be non-collinear, or repeat over a longer distance than any of the few arrangements that are calculated.", "A measured moment includes the orbital part, which a calculation without spin–orbit coupling leaves out.", "An ordered moment that is measured by neutrons includes the orbital part, and in an antiferromagnet is lowered by zero-point fluctuations of the spins, while a calculated one is the spin within a sphere.", "Measured: saturation moment per atom 0.4667 μB (orthorhombic, ferromagnetic).", "Measured: saturation moment per atom 0.467 μB.", "Measured: saturation moment per atom 0.47 μB (single crystal, 2 K, SQUID magnetometry)."], "ground_state": {"method": "r²SCAN", "program": "dft", "energy_above_hull_meV_per_atom": 0}, "notes_on_the_results": {"notes": ["By their coarse meshes of k-points, the list's energies can be several meV off.", "Spins are opposed in half of the U–U pairs at 3.83 Å and in all at 4.05 Å.", "This is the lowest state found from 14 collinear starts. The list's distances and energies, per U, are from rougher runs with fewer k-points, on the structure to which parallel spins first relaxed. With the two compared states relaxed and with the full k-points, this state lies 88 meV per U below parallel spins. The list leaves out further states, from −41 up.", "In its magnetic order, a distortion shifts atoms by up to 0.02 Å, which is averaged out in the structure that is given."]}}